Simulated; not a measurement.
{"formula": "K3Bi2CrSe6", "space_group": "C2/m", "property": "refractive index and optical absorption", "method": {"name": "r²SCAN+rVV10 by independent particles, moved to HSE06's gap, without excitons, local fields, phonons or spin–orbit coupling", "program": "dft", "known_error": "We have no test on magnets, and in our tests on 54 other crystals with direct gaps over 1.2 eV, it missed the refractive index measured below the gap by 3% on average."}, "notes": ["In a magnet one shift for all transitions is crude, and those within an ion's own shell, which colour many such crystals, are missing. If p, d or f levels of Bi form a band edge, spin–orbit coupling mixes them, which can brighten a weak or forbidden transition, though not one that parity forbids, and can shrink the spread between polarisations.", "HSE06 can open a false gap in a magnetic chalcogenide, pnictide or intermetallic compound of V, Cr, Fe, Co or Ni that is really a metal, or make a real gap far too wide: in one of our tests three times the measured one.", "The onsets share the error of HSE06's gap. In our tests on 44 magnetic insulators of 3d metals, HSE06 missed the measured gap, mostly an edge of absorption, by 0.7 eV on average, and was usually too wide.", "The remaining notes are on the crystal's structure and ground state.", "Without spin–orbit coupling, the gap in r²SCAN+rVV10 of a compound of Pb, Bi or Po can be far wider than the real one, as it is in PbTe and Bi₂Te₃.", "With spin–orbit coupling a gap in r²SCAN+rVV10 is usually too narrow, so it needn't be nearer the real one than the gap without.", "r²SCAN+rVV10 can choose the wrong magnetic order, or give one to a crystal that really has none."], "caution": "Some of these results are doubtful; see the notes after them.", "values": {"refractive_index_at_long_wavelengths": 2.84, "electronic_permittivity": 8.06, "refractive_index_at_589_nm": 3.23, "refractive_index_at_589_nm_by_polarisation": {"perpendicular to the ab plane": 2.85, "at 39° from b": 3.39, "at 39° from a": 3.41}, "birefringence_at_long_wavelengths": 0.374, "birefringence_at_589_nm": 0.563, "abbe_number": null, "onset_of_direct_absorption_at_1_per_μm_eV": 1.98, "onset_above_band_gap_eV": 0.18, "onset_of_direct_absorption_at_10_per_μm_eV": 2.82, "direct_absorption_at_589_nm_per_μm": 1.8, "efficiency_of_an_ideal_solar_cell_0.5_μm_thick_by_direct_absorption_percent": 16.9}, "structure": {"cell": {"a": 7.151, "b": 12.386, "c": 7.897, "beta": 107.72}, "sites": [["K", "2a", 0, 0, 0], ["K", "4g", 0, 0.3228, 0], ["Bi", "4h", 0, 0.1653, 0.5], ["Cr", "2d", 0, 0.5, 0.5], ["Se", "4i", 0.2704, 0, 0.7048], ["Se", "8j", 0.2166, 0.3502, 0.7011]], "relaxed_in": "r²SCAN+rVV10", "starting_structure": "a calculated one from the Alexandria database"}, "ground_state": {"method": "r²SCAN+rVV10", "program": "dft", "energy_above_hull_meV_per_atom": 35, "magnetic_order": "antiferromagnetic", "kind_of_order_is_decided_in_this_method": false}, "notes_on_the_results": {"notes": ["Every transition is moved up by 0.50 eV, which makes the least direct gap 1.89 eV, as in HSE06. The band gap in HSE06 is 1.80 eV, and without phonons nothing is absorbed between the two.", "The transition across r²SCAN+rVV10's least direct gap is forbidden or nearly so: its Kane energy 2|p|²/m is under 0.01 eV. The first transition at that point whose mean Kane energy is 1 eV or more lies 1.24 eV higher.", "Some polarisation reaches 1 per μm at 1.97 eV, and at 2.67 eV all of them do, a spread of 0.70 eV. The first polarisation lies at 27° from b and the last at 18° from c, 80° apart. In between, the strongest absorption falls back to 0.69 per μm, at 2.33 eV.", "Up to 9 eV, the mean ε₂, smoothed by 0.1 eV, has peaks of 0.46 at 2.1 eV, 15 at 4.0 eV and 3.4 at 7.8 eV.", "Light of 589 nm lies above the direct gap, so the index there is the real part of a complex one, which we haven't tested and which can change fast with the wavelength. The mean index rises by 0.4490 from 656 to 486 nm, for an Abbe number of 5.0, which doesn't count, since the crystal absorbs at or near those wavelengths.", "Sunlight (AM1.5G) offers 19.7 mA/cm² above the band gap of 1.80 eV, of which a film 500 nm thick on a mirror, with no reflection at its front, absorbs 12.3 by direct transitions. With only the radiative loss of a perfect absorber with that gap, a film's efficiency would be 16.9%.", "Spin–orbit coupling, which is left out, narrows the band gap by an estimated 0.15 eV, and may move the onsets by as much. The absorption at 589 nm could then be much stronger.", "The remaining notes are on the crystal's structure and ground state.", "The magnetic order is undecided, since the lowest states are too close to rank with confidence. The spins lie 7.2 Å or more apart and hardly couple, so they would be paramagnetic at all but the lowest temperatures.", "The gap depends on the order: in r²SCAN+rVV10 and on the same k-points, another state, with a net moment of 3.0 μB per formula unit, has a gap that is 0.10 eV narrower.", "The ground state's band edges weren't searched for again with spin–orbit coupling, so its gap with that may be too wide."]}, "run_times": {"this_property": ["HSE06 single point with band energies (24 atoms, 18 k-points, bands at 9 k-points, spin-polarised): 95 s on 32 vCPUs (Intel Xeon).", "PBEsol+U single point (24 atoms, 4 k-points, spin-polarised): 13 s on 4 vCPUs (Intel Xeon).", "HSE06 single point (24 atoms, 18 k-points, spin-polarised): 1.7 min on 32 vCPUs (Intel Xeon).", "r²SCAN+rVV10 single point with independent-particle optics (24 atoms, 90 k-points, 296 bands, k·p interpolation between the k-points, spin-polarised): 5.0 min on 16 vCPUs (Intel Xeon).", "r²SCAN+rVV10 single point with independent-particle optics (24 atoms, 90 k-points, 1 k-point for the optics, 47 empty bands, spin-polarised): 3.2 min on 16 vCPUs (Intel Xeon).", "Together these used 3.9 vCPU-hours."]}}